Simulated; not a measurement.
{"formula": "Ca2ZnMoN4", "space_group": "Pmn2_1", "property": "refractive index and optical absorption", "method": {"name": "r²SCAN by independent particles, moved to HSE06's gap, without excitons, local fields, phonons or spin–orbit coupling", "program": "dft", "known_error": "In our tests on 54 crystals with direct gaps over 1.2 eV, it missed the refractive index measured below the gap by 3% on average, while Abbe numbers were about a quarter too high, and absorption near the edge was often only half the measured."}, "notes": ["The onsets share the error of HSE06's gap. In our tests on 150 semiconductors to which it gave 1 to 4 eV, HSE06 missed the measured gap by 0.3 eV on average, and was up to about 1 eV too narrow in ionic ones.", "Coordinates of k are in the reciprocal axes of the conventional cell.", "The remaining notes are on the crystal's structure and ground state.", "The gap in r²SCAN is typically 20 to 30% too narrow, by our tests."], "values": {"refractive_index_at_long_wavelengths": 2.41, "electronic_permittivity": 5.79, "refractive_index_at_589_nm": 2.54, "refractive_index_at_589_nm_by_polarisation": {"along a": 2.63, "along b": 2.47, "along c": 2.52}, "birefringence_at_long_wavelengths": 0.108, "birefringence_at_589_nm": 0.154, "abbe_number": 13, "onset_of_direct_absorption_at_1_per_μm_eV": 3.46, "onset_above_band_gap_eV": 0.1, "onset_of_direct_absorption_at_10_per_μm_eV": 3.78, "direct_absorption_at_589_nm_per_μm": 0, "efficiency_of_an_ideal_solar_cell_0.5_μm_thick_by_direct_absorption_percent": 1.4}, "structure": {"cell": {"a": 6.979, "b": 6.316, "c": 5.451}, "sites": [["Ca", "4b", 0.2477, 0.1837, 0], ["Zn", "2a", 0, 0.3357, 0.4855], ["Mo", "2a", 0, 0.661, 0.9794], ["N", "2a", 0, 0.3984, 0.1231], ["N", "2a", 0, 0.6223, 0.6465], ["N", "4b", 0.2296, 0.8106, 0.0518]], "relaxed_in": "r²SCAN", "starting_structure": "a calculated one from the Alexandria database"}, "ground_state": {"method": "r²SCAN", "program": "dft", "energy_above_hull_meV_per_atom": 41, "magnetic_order": "none"}, "notes_on_the_results": {"notes": ["Every transition is moved up by 0.75 eV, which makes the least direct gap 3.44 eV, as in HSE06. The band gap in HSE06 is 3.35 eV, and without phonons nothing is absorbed between the two.", "The transition across r²SCAN's least direct gap, at a point near k = (0, 0.37, 0), is weak: its Kane energy 2|p|²/m is 0.11 eV, as a mean over polarisations (0.33 along a, 0.00 along b and 0.00 along c). The first transition at that point whose mean Kane energy is 1 eV or more lies 1.24 eV higher.", "Some polarisation reaches 1 per μm at 3.44 eV, and at 3.78 eV all of them do, a spread of 0.34 eV. By axis, it is first reached at 3.44 eV along a, 3.78 eV along b and 3.61 eV along c.", "Up to 10 eV, the mean ε₂, smoothed, has a peak of 7.8 at 5.2 eV."]}, "run_times": {"this_property": ["HSE06 single point with band energies (16 atoms, 54 k-points, bands at 9 k-points): 38 s on 16 vCPUs (AMD EPYC).", "r²SCAN single point with independent-particle optics, 2 runs (16 atoms, 72 k-points): 37 s (1 k-point for the optics, 57 empty bands) and 9.4 min (81 empty bands) on 4 vCPUs (AMD EPYC).", "Together these used 50 vCPU-minutes."]}}